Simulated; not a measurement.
{"material": "amorphous Si₄₁B₃₄Li₂₅ oxide", "nominal_atomic_percent": {"B": 13.85, "Li": 10.18, "O": 59.27, "Si": 16.7}, "how_its_cells_were_made": "The learned potential PET-MAD-S 1.6 cooled 6 melts of about 100 atoms (starting temperature 3900 to 4400 K) at 110 to 120 K/ps, with its pressure corrected to DFT's, to 45% of their starting temperature, and then to 300 K in a few ps. VASP, in r²SCAN+rVV10 without spin, then relaxed each glass's atoms and volume at 0 K. Springs kept the hot anions from pairing. So fast a quench leaves more disorder than a real glass has, and the composition may really crystallise or unmix.", "caution": "Some of these results are doubtful; see the notes after them.", "cell": "Number 3 of 6. One cell's values scatter about the glass's.", "atoms_in_the_cell": {"B": 14, "Li": 10, "O": 58, "Si": 16}, "structure": {"method": "A learned potential's quench, last relaxed in r²SCAN+rVV10 by our DFT code.", "cubic_cell_side_angstrom": 10.754, "positions_angstrom": {"B": [[6.03, 0.83, 4.4], [8.35, 6.65, 8.5], [4.98, 6.11, 4.06], [8.46, 3.03, 6.56], [4.46, 8.67, 7.12], [6.9, 5.8, 10.38], [7.01, 4.63, 3.95], [3.48, 9.22, 1.12], [2.63, 6.73, 3.47], [8.97, 5.07, 5.31], [4.36, 2.1, 8.41], [10.47, 9.84, 6.66], [5.9, 3.27, 7.05], [3.44, 0.97, 3.99]], "Li": [[4.21, 0.52, 6.67], [4.61, 8.87, 4.15], [3.93, 3.92, 3.99], [8.44, 2.4, 4.1], [2.49, 7.17, 8.64], [1.39, 9.37, 10.45], [4.96, 6.11, 8.28], [6.24, 9.45, 1.54], [7.3, 7.51, 3.86], [8.12, 3.97, 1.51]], "O": [[3.19, 2.79, 8.0], [1.5, 6.36, 2.8], [4.48, 9.16, 1.96], [2.83, 8.03, 3.87], [9.89, 1.8, 2.94], [7.63, 0.82, 1.68], [8.05, 1.45, 9.9], [5.64, 4.87, 4.01], [7.74, 5.88, 0.69], [9.58, 6.28, 8.96], [5.67, 5.17, 10.46], [10.61, 2.0, 9.18], [3.85, 3.69, 1.02], [7.17, 1.17, 4.73], [3.57, 9.54, 10.5], [5.06, 4.37, 7.04], [4.87, 0.38, 4.09], [7.84, 5.53, 4.7], [7.22, 3.53, 6.84], [3.07, 1.43, 5.32], [4.05, 0.7, 8.73], [0.51, 8.94, 3.62], [10.56, 4.4, 2.73], [3.32, 1.18, 0.54], [10.54, 8.46, 6.79], [5.77, 0.31, 0.01], [8.89, 8.26, 4.83], [9.39, 7.92, 0.15], [7.16, 6.35, 9.14], [4.49, 9.49, 6.16], [3.04, 5.53, 8.1], [0.99, 7.83, 9.56], [5.52, 7.27, 4.3], [6.4, 2.88, 0.78], [0.88, 2.17, 6.72], [9.19, 3.73, 5.6], [7.38, 8.13, 2.03], [9.45, 3.12, 0.61], [3.62, 5.82, 3.72], [5.01, 2.78, 9.51], [2.12, 9.09, 1.52], [7.53, 3.69, 3.23], [9.12, 10.11, 2.96], [3.59, 2.12, 3.07], [1.11, 2.76, 4.2], [0.28, 5.88, 0.47], [5.39, 2.03, 7.29], [10.04, 0.55, 0.61], [8.2, 7.29, 7.29], [4.38, 7.89, 8.09], [2.54, 10.7, 3.55], [2.69, 3.98, 5.83], [9.57, 6.71, 2.45], [9.89, 5.98, 5.78], [10.68, 10.65, 7.72], [10.16, 10.42, 5.45], [9.01, 1.94, 7.13], [1.44, 2.61, 1.62]], "Si": [[4.2, 0.27, 10.27], [9.59, 1.89, 10.42], [0.35, 2.89, 2.79], [6.94, 1.41, 0.32], [9.4, 7.47, 6.2], [1.91, 2.56, 5.56], [3.04, 2.38, 1.56], [2.01, 9.26, 3.15], [3.4, 4.24, 7.31], [9.21, 0.64, 2.0], [10.5, 1.53, 7.65], [0.15, 5.84, 2.09], [10.53, 7.0, 10.12], [5.17, 3.66, 0.06], [8.48, 7.26, 1.34], [9.86, 9.43, 4.19]]}}, "density": {"method": "The volume that VASP's r²SCAN+rVV10 gave after the learned potential's quench.", "known_error": "It was 4% from the measured density (root mean square) in 45 oxide glasses and dense films.", "g_per_cm3": 2.13}, "thermal_conductivity": {"method": "Calculated by the harmonic theory of Allen and Feldman, in r²SCAN+rVV10 without spin, by our plane-wave PAW DFT code. That relaxed the cell's atoms again at its volume, to 0.003 eV/Å, and found its force constants by perturbation theory, at 500 eV and Γ. They were interpolated to 4×4×4 wavevectors, with the long-ranged forces of the Born charges. A mode's diffusivity sums its couplings to the others by the heat flux, and we gave that sum's delta function a Gaussian's standard deviation of 1.6 meV, which is four spacings of the lower half of the modes. The modes have Bose–Einstein statistics, and the structure is frozen at every temperature. Anharmonicity, the long free paths of sound waves, any electrons' heat and a film's interfaces are left out.", "known_error": "It usually reads low, and it failed its check on films. For about 55 bulk oxide glasses at room temperature, it gave a median 0.8 of the measured value, and 0.65 to 1.1 for eight in ten. About a quarter of those were measured as diffusivities, which we multiplied by our own heat capacities. For 19 oxide and nitride films the median was 0.8 too, but that range was 0.5 to 1.6, and it predicted the changes between one laboratory's films no better than assuming none. In–Zn and In–Ga–Zn oxides read 0.45 to 0.75, and no oxide of Hf or Zr could be checked. Other temperatures are nearly unchecked, and the cold values can be much lower still, as Si₃N₄'s was at 100 K.", "at_300_k_w_per_m_k": 0.744, "along_x_y_and_z_at_300_k_w_per_m_k": [0.875, 0.622, 0.737], "by_temperature_w_per_m_k": {"100 K": 0.371, "150 K": 0.509, "200 K": 0.61, "250 K": 0.686, "300 K": 0.744, "400 K": 0.826, "500 K": 0.879, "600 K": 0.914}}, "dielectric_response": {"method": "Perturbation theory in r²SCAN+rVV10 by our DFT code, on a shifted 2×2×2 mesh, with the ions' part from the harmonic modes at Γ. One soft mode can dominate that part in a cell.", "known_error": "These weren't themselves checked against measurements. In 356 oxide cells both constants were a median 2% above those of a method in VASP, whose static constant erred by about 25% against measured oxides. That one was 1.6 to 1.8 times too high for five of nine films with much La or Zr, and only 0.4 to 0.6 of the four highest measured constants, those of Nb₂O₅, SrTa₂O₆, LaLuO₃ and a bismuth borate.", "electronic_dielectric_constant": 2.23, "static_dielectric_constant": 4.72, "mean_born_charges_e": {"B": 2.08, "Li": 1.06, "O": -1.55, "Si": 3.15}}, "notes_on_the_results": {"caution": ["In this cell, as last relaxed in r²SCAN+rVV10 by our DFT code, boron has only two neighbours within 2 Å at 2 of 14 sites. The learned potential's fast quench often leaves such atoms, which a real glass needn't have. In r²SCAN+rVV10, cells with them typically have a harmonic mode at 1,800 to 2,100 cm⁻¹, which cells without them lack."]}, "run_times": ["r²SCAN+rVV10 relaxation, perturbation theory with a field and Allen–Feldman sums in our DFT code (98 atoms): 484 s on 16 vCPUs (AMD EPYC)."]}